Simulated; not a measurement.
{"property": "core-level binding energies and their shifts (XPS)", "surface": "amorphous Si₂N₂O with 1.7 NH₂, 3.4 OH and 3.4 NH per nm²", "species": "HCl (hydrogen chloride), after a reaction on the surface. It is split into Cl (with no bond to the surface) and H (bonded to the surface's N). Within the adsorbate 1 Cl–H bond opened.", "structure_from": "r²SCAN+rVV10 in our DFT code relaxed it, after a search with a learned potential. That search was for the whole adsorbate and met this product on the way, so other products may lie lower, and the barrier to it wasn't calculated. In that functional it lies at -1.07 eV from the clean slab and the free adsorbate.", "series": ["Core levels of the products of the adsorption of the hydrides of Si, P, S and Cl on amorphous Si₂N₂O with 1.7 NH₂, 3.4 OH and 3.4 NH per nm², changing the element", "Core levels of the products of the adsorption of the hydrogen halides on amorphous Si₂N₂O with 1.7 NH₂, 3.4 OH and 3.4 NH per nm², changing the halogen"], "slab": "The slab was cut from a glass that learned NEP potentials quenched from the melt, and that r²SCAN+rVV10 relaxed to zero stress. Its lower part is held, and the cut bonds there are capped with H. The learned PET-MAD-S 1.6 annealed both the glass and the slab's top, and r²SCAN+rVV10 then chose among several forms. Here its cell has 38 N, 18 O, 35 Si, 25 H and Cl in all, on 1.18 nm², which makes 0.85 of the added species per nm². This is one patch of 1.2 nm² of one glass, whose sites differ from each other and from other patches'. Its top has tetrahedra that share an edge, which may be unusually reactive. The clean face is metastable, as a rearranged form of a slab of 115 atoms lies about 2.6 eV lower in r²SCAN+rVV10.", "definition": "A binding energy is the energy that takes one electron out of that atom's core shell, with the other electrons relaxed and the nuclei held, as in the main line of an X-ray photoelectron spectrum (XPS). It counts from the clean face's vacuum level, with the substrate's own lines held where they are on the clean face, as spectra are aligned in practice. A measured spectrum counts from the sample's Fermi level, and so lies several eV lower, so it's the distances between the lines here, the substrate's included, that compare with one. A shift is this line less the other, so that a positive one is a higher binding energy. Its initial-state part is the change in the depth of the shell's Kohn–Sham level without a hole, and its final-state part is the rest, which is negative where the hole is better screened. Satellites, multiplets and vibrations are left out.", "method": "Plane-wave PAW DFT in VASP 6.6.1, in r²SCAN, HSE06 and PBEsol, all on that one structure, with a cutoff of 450 eV, real-space projectors, Gaussian smearing of 0.05 eV, the Γ point, and the Coulomb kernel cut off across the vacuum. The PAW files are N_GW, O, Si_GW, H and Cl_GW. Each energy is the difference of two self-consistent total energies, with and without the hole (ΔSCF). The hole is spherical and has no spin, and the rest of the core is frozen. The runs have no spin. The electron leaves the slab. Our own classical correction turns the thin slab, with a hole in every cell, into a thick solid with one hole. It treats the hole as a charge in a layered dielectric (after Komsa and Pasquarello, Phys. Rev. Lett. 110, 095505, 2013), whose permittivity is the slab's own answer to a field in r²SCAN. With a hole the bands' fillings are held, with few or no empty bands, so VASP's warnings of too few bands and of their order are expected. The energy is minimised until a step gains under 3 meV, or for at most 16 steps (twice, if those still gain over 30), in PBEsol from the ground state's orbitals, and then in each other functional from the last one's. That aims at the state which grows out of the ground state, though where the hole pulls an empty level down, electrons can drift into it. Charges are Bader's, from critic2, and count the hole's own. They're only a rough guide to a shift, since a hole makes its atom's basin swell, and the border between two atoms of one element moves easily. So a species' gain of Bader electrons overstates what the hole draws from the slab, most of all where its atom is bonded to the surface. A bond here is a distance within about 0.4 Å of the sum of two covalent radii.", "scale": "The calculation gives only differences, so each functional is made to match one measured line of each element, which no shift depends on: Cl 2p3/2 at 207.39 eV in HCl gas (as given by Beach, 1985); N 1s at 405.52 eV in NH3 gas (as given by Jana and Herbert, 2023); O 1s at 539.9 eV in H2O gas (as given by Ozaki et al., 2016); Si 2p3/2 at 107.1 eV in SiH4 gas (our estimate from the 107.3 eV that Ozaki et al., 2016 give for Si 2p, which we take for the doublet's centre).", "known_errors": "Our lab check was on OH, water and small molecules on oxides, half of them on TiO₂. r²SCAN missed 14 measured shifts between two lines of one element in one sample by 0.30 eV on average, or 11% of their mean size (HSE06 by 0.31 eV and PBEsol by 0.29 eV), and by 1.1 at most, and had the right sign in 14 of the 14 of 0.2 eV or more. It missed 4 distances between lines of unlike elements by 0.34 eV on average, or 0.16% (HSE06 by 0.26 eV and PBEsol by 0.53 eV), and by 0.5 at most. That met our own marks. It had no case like this one, with such a species on this sort of substrate, so these values' errors may be larger. On the molecules by which we chose the PAW files, r²SCAN's shifts differed on average from those of all-electron PySCF, whose whole core relaxes, by 0.09 eV for Cl (3%; 7 molecules; 0.03 eV in the final-state part alone), 0.04 eV for N (1%; 8 molecules; 0.02 eV in the final-state part alone), 0.03 eV for O (2%; 8 molecules; 0.05 eV in the final-state part alone) and 0.18 eV for Si (7%; 6 molecules; 0.11 eV in the final-state part alone). In tests on a few insulators and semiconductors, a line moved by 0.03 eV on average and 0.16 at most with the holes twice as far apart, at the same coverage (21 holes, in PBEsol); by 0.03 eV on average and 0.10 at most with a thicker slab (9 holes, in PBEsol); by 0.01 eV on average and 0.08 at most with a finer k-mesh (15 holes, in PBEsol); by 0.03 eV on average and 0.13 at most with a cutoff of 600 eV and exact projectors (9 holes, in r²SCAN). Between our thin slabs of one compound, the distance of the substrate's own lines from each other varies by up to about 0.4 eV (0.7 in SrTiO₃). No shift of a surface species from a free molecule was checked against measurements, and such a one also has the error of the face's vacuum level. The lines are for this coverage, and include the field of the species in the other cells. In three PBEsol tests outside metals, a quarter of the coverage moved a line by 0.14 to 0.37 eV, or 14 to 27% of the species' change to the vacuum level. A line also depends on its structure: bonds 0.02 Å shorter moved one molecule's Hf 4f by 0.22 eV.", "substrate": {"about": "Its own lines are of a hole on one atom near the clean slab's middle, which is only 5 Å under its outermost atoms, moved by their initial-state shifts to the mean of that element's atoms there.", "binding_energy_eV": {"Si 2p3/2": {"r²SCAN": 106.66, "HSE06": 106.7, "PBEsol": 106.46}, "N 1s": {"r²SCAN": 402.2, "HSE06": 402.26, "PBEsol": 402.29}, "O 1s": {"r²SCAN": 536.35, "HSE06": 536.32, "PBEsol": 536.35}}, "standard_deviation_of_those_atoms'_levels_in_r²SCAN_eV": {"Si": 0.25, "N": 0.28, "O": 0.31}, "electronic_permittivity_in_the_slab's_middle_in_r²SCAN": 3.3, "change_of_the_vacuum_level_from_the_clean_face's_in_r²SCAN_eV": 0.97}, "lines": [{"line": "Cl 2p3/2", "atom": "Cl1", "which_is": "Cl (which has no bond to the surface)", "atoms_like_it_with_itself": 1, "hydrogen_bonds": ["accepted from N, 1.91 Å from the H", "accepted from O, 2.32 Å from the H", "accepted from N, 2.49 Å from the H"], "height_over_the_clean_face's_outermost_heavy_atom_ang": 0.1, "binding_energy_eV": {"r²SCAN": 201.98, "HSE06": 201.91, "PBEsol": 202.08}, "shifts": [{"from": "free HCl's Cl bonded to H", "eV": {"r²SCAN": -5.41, "HSE06": -5.48, "PBEsol": -5.31}, "initial-state_part_in_r²SCAN_eV": -3.02, "final-state_part_in_r²SCAN_eV": -2.39}], "in_r²SCAN": {"bader_charge_without_and_with_the_hole_e": [-0.77, 0.03], "species'_gain_of_bader_electrons_with_the_hole": 0.2, "correction_for_the_hole's_images_already_included_eV": 2.77}}, {"line": "N 1s", "atom": "N2", "which_is": "surface N bonded to 2 H and 2 Si", "atoms_like_it_with_itself": 1, "bond_lengths_ang": {"H": [1.03, 1.08], "Si": [1.79, 1.79]}, "hydrogen_bonds": ["donated to N, 2.01 Å from the H", "donated to Cl, 1.91 Å from the H"], "height_over_the_clean_face's_outermost_heavy_atom_ang": -2.1, "binding_energy_eV": {"r²SCAN": 404.15, "HSE06": 404.25, "PBEsol": 404.1}, "shifts": [{"from": "the substrate's own line", "eV": {"r²SCAN": 1.95, "HSE06": 1.99, "PBEsol": 1.81}, "initial-state_part_in_r²SCAN_eV": 1.55, "final-state_part_in_r²SCAN_eV": 0.4}], "in_r²SCAN": {"bader_charge_without_and_with_the_hole_e": [-1.86, -1.59], "correction_for_the_hole's_images_already_included_eV": 2.52}}], "agreement_of_the_functionals": {"shifts_whose_sign_they_agree_on": 2, "shifts_whose_sign_they_disagree_on": 0, "their_mean_span": "0.17 eV, or 5% of the shifts' mean size"}, "clean_face's_top_atoms'_binding_energies_in_r²SCAN_eV": ["N bonded to H and 2 Si, 1.9 Å deep: 402.54", "N bonded to H and 2 Si, 1.5 Å deep: 403.23", "N bonded to 2 H and Si, 0.0 Å deep: 403.89", "N bonded to 3 Si, 2.8 Å deep: 402.23"], "structure": {"about": "In Å, with z along the outward normal. The atoms with lines are numbered, and the rest of the species and the slab's nearest atoms follow.", "cell_ang": [[10.922, 0.0, 0.0], [0.068, 10.791, 0.0], [0.0, 0.0, 22.0]], "atoms": ["Cl1 0.00 0.00 0.00", "N2 0.01 -2.01 -2.20", "H -0.49 -2.88 -1.94", "H -0.12 -1.35 -1.36", "Si -0.77 -1.21 -3.58", "Si 1.78 -2.11 -2.47", "H 2.00 -1.05 -0.54", "H 1.38 2.04 0.35", "H -2.38 0.70 -0.80", "N 1.91 -0.90 -3.76", "O 2.49 -1.70 -1.08", "N -0.41 0.45 -3.42", "N -2.42 -1.55 -3.48", "O -0.30 -1.91 -5.01", "N 2.14 -3.74 -2.87", "N -2.32 -3.55 -1.44", "H -2.40 -3.29 -0.46", "N -2.65 1.25 -1.61", "N 1.74 2.86 -0.13", "Si 1.28 0.75 -3.71", "Si -3.35 -2.57 -2.40", "Si -1.40 1.68 -2.69", "O 1.97 1.58 -2.49"]}, "run_times": ["the ground state of a slab in VASP, in PBEsol and then r²SCAN and then HSE06, with its answer to a field (117 atoms): 842 s on 16 vCPUs (Intel Xeon).", "a core hole of a slab in VASP, in PBEsol and then r²SCAN and then HSE06, 2 runs (117 atoms): 350 to 376 s each on 16 vCPUs (AMD EPYC)."]}